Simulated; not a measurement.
{"formula": "TlFeSbF6", "space_group": "P1", "property": "relaxed structure and formation energy", "method": {"name": "r²SCAN+U (U = 2.5 eV on Fe)", "program": "our DFT code", "known_error": "On oxides and halides with a U in our tests, it missed measured formation enthalpies by 0.03 eV per atom and volumes by 1% on average. Its competing phases and elements may have used any of our builds. Put on one zero, their energies agreed within 0.13 meV per atom in nine of ten, but about one magnetic run in fifty ended in another state."}, "notes": ["A learned potential took the relaxation's first steps, and DFT finished it. No distortion of lower symmetry was looked for, except any that an order of spins or orbitals brings, so the crystal may be unstable against one.", "The values with spin–orbit coupling rest on a further run, with no atom moved and the spins started along c. All the others leave it out. In our tests on six compounds, our DFT code and VASP differed by 0.01 eV per atom on average in the coupling's effect on the formation energy.", "The hull is built from a list of measured and predicted phases of these elements, in the same method. Most of those were relaxed by a learned potential and then loosely by DFT, which in a few left the potential's cell as it was.", "The energies of the metals with a U, and of O₂, F₂ and Cl₂, each have a shift that is fitted to measured formation enthalpies.", "In our tests on fluorides of Cr and Co, the method favoured the metal's higher valence by about 0.2 eV per metal atom, which bears on the energy above the hull.", "A label such as F1 counts that element's sites, in the structure's order.", "The formation energy is relative to hcp Tl, Fe's fitted energy, rhombohedral Sb and F₂'s fitted energy.", "Our list of phases has no other structure of this formula, so none was compared.", "In our tests on five chlorides and bromides, the gap in r²SCAN with a U was up to 1.5 eV too narrow. We have tested no fluoride, whose gap may be several eV too narrow.", "With spin–orbit coupling a gap in r²SCAN+U is usually too narrow, so it needn't be nearer the real one than the gap without.", "r²SCAN+U can choose the wrong magnetic order, or give one to a crystal that really has none."], "caution": "Some of these results are doubtful; see the notes after them.", "values": {"formation_energy_eV_per_atom": -2.333, "energy_above_hull_meV_per_atom": 80, "band_gap_eV": 3.2, "gap_is_direct": false, "least_direct_gap_eV": 3.28, "density_g_per_cm3": 5.36, "volume_Å3_per_atom": 17.06, "magnetic_order": "ferromagnetic", "kind_of_order_is_decided_in_this_method": false, "net_moment_μB_per_formula_unit": 4.0, "formation_energy_with_spin_orbit_eV_per_atom": -2.305, "band_gap_with_spin_orbit_eV": 3.05, "dimensions_of_bonding": 3, "is_polar": true, "nearest_neighbours_Å": {"Fe–F": 1.91, "Sb–F": 2.01, "Tl–F": 2.6}, "neighbours": {"Tl": "6 F at 2.60 to 2.93 Å [TlF₆ octahedron, uneven bonds, angles 68 to 109°; 2 more F at 3.36 to 3.43 Å]", "Fe": "6 F at 1.91 to 2.23 Å [FeF₆ octahedron, uneven bonds, angles 69 to 107°]", "Sb": "6 F (5 at 2.01 to 2.24 and 1 at 2.73 Å)", "F1": "1 Fe at 1.91 Å, 1 Tl at 2.60 Å and 1 Sb at 2.73 Å", "F2, F3, F4, F5 and F6": "1 Fe at 2.05 to 2.23 Å, 1 Sb at 2.01 to 2.24 Å (Fe–F–Sb 99 to 113°) and 1 Tl at 2.67 to 2.93 Å"}, "shortest_distances_of_other_pairs_Å": {"Fe–Sb": 3.29, "Tl–Fe": 3.99}, "lowest_mixture_of_other_formulas": [{"formula": "TlSb2F7", "space_group": "P2_1/c", "share_of_atoms": 0.37, "formation_energy_eV_per_atom": -2.423, "structure_is_by_analogy": true}, {"formula": "FeF2", "space_group": "P4_2/mnm", "share_of_atoms": 0.333, "formation_energy_eV_per_atom": -2.537, "structure_is_from": "the Materials Project"}, {"formula": "Tl2SbF5", "space_group": "Cmcm", "share_of_atoms": 0.296, "formation_energy_eV_per_atom": -2.261, "structure_is_from": "the Materials Project"}], "energy_above_that_mixture_meV_per_atom": 80}, "structure": {"cell": {"a": 5.167, "b": 5.627, "c": 6.018, "alpha": 61.36, "beta": 89.31, "gamma": 89.31}, "sites": [["Tl", "1a", 0, 0, 0], ["Fe", "1a", 0.5563, 0.3425, 0.3173], ["Sb", "1a", 0.4849, 0.667, 0.6459], ["F", "1a", 0.3108, 0.2876, 0.1107], ["F", "1a", 0.3688, 0.034, 0.6502], ["F", "1a", 0.4125, 0.7179, 0.2589], ["F", "1a", 0.7577, 0.4263, 0.5631], ["F", "1a", 0.7488, 0.9494, 0.444], ["F", "1a", 0.7378, 0.578, 0.9356]], "relaxed_in": "r²SCAN+U (U = 2.5 eV on Fe)", "before_relaxation": {"source": "a calculated one from the Alexandria database", "space_group": "P1", "cell": {"a": 5.574, "b": 5.803, "c": 5.947, "alpha": 61.45, "beta": 89.9, "gamma": 89.52}, "sites": [["Tl", "1a", 0, 0, 0], ["Fe", "1a", 0.5236, 0.333, 0.3266], ["Sb", "1a", 0.4759, 0.6655, 0.6625], ["F", "1a", 0.3293, 0.2936, 0.0671], ["F", "1a", 0.3361, 0.0402, 0.6421], ["F", "1a", 0.3486, 0.6705, 0.2946], ["F", "1a", 0.7142, 0.4207, 0.5803], ["F", "1a", 0.7139, 0.9559, 0.4385], ["F", "1a", 0.7165, 0.5896, 0.9624]]}}, "notes_on_the_results": {"notes": ["Another state ties with parallel spins, which are shown by convention.", "The lowest orders that were compared lie within 1 meV per magnetic atom of each other, so in this method the crystal would order only below about 10 K, if at all, unless other pairs of spins couple more strongly.", "The crystal's relaxation moved far from the starting structure.", "Through its 6 F, Tl shares corners with 6 Fe and 6 Sb. Through its 6 F, Fe shares edges with 3 Sb, and corners with 6 Tl. Through its 6 F, Sb shares edges with 3 Fe, and corners with 6 Tl.", "The magnetic order is undecided, since the lowest states are too close to rank with confidence.", "Occupations of the d shells' natural orbitals, out of 1 for each spin, with U = 2.5 eV on Fe: Fe, majority 1.00 × 4, 0.99 and minority 0.99, 0.10, 0.05, 0.03 × 2.", "The electrons with a U may settle in several states, and this is the lowest that a search found in this cell.", "The band gap runs from the top of the valence bands at the zone-boundary point k = (0.5, 0, 0.5) in the minority spin to the bottom of the conduction bands at a point near k = (0, 0.62, 0.33) in the other. The least direct gap within one spin lies at a point near k = (0, 0.38, 0.65). Here k is in the reciprocal axes of the conventional cell."]}, "run_times": {"relaxation_and_ground_state": ["The learned potential PET-OMat, first guess at the structure, which DFT may not use (9 atoms): 9 s on 4 vCPUs (AMD EPYC).", "Our DFT code, r²SCAN+U single point, 9 runs (9 atoms): from 6 s (64 k-points, light settings) to 25 s (36 k-points, spin-polarised, light settings) on 4 vCPUs, summing to 2.8 min.", "Our DFT code, r²SCAN+U single point, 14 runs (spin-polarised, light settings): from 7 s (18 atoms, 32 k-points) to 27 s (18 atoms, 90 k-points) on 16 vCPUs, summing to 3.7 min.", "Our DFT code, r²SCAN+U search for the lowest filling of the orbitals, 2 runs (9 atoms, 3×3×3 k-mesh, spin-polarised, light settings): 57 to 68 s each on 4 vCPUs (Intel Xeon).", "Our DFT code, r²SCAN+U relaxation, 7 runs (spin-polarised): from 12 s (18 atoms, 36 k-points, 2 steps) to 46 s (9 atoms, 288 k-points, 2 steps) on 16 vCPUs, summing to 3.9 min.", "Our DFT code, r²SCAN+U single point with band energies, 2 runs (9 atoms, 288 k-points, spin-polarised): 37 s (bands at 204 k-points) and 41 s (bands at 46 k-points) on 16 vCPUs (Intel Xeon).", "Our DFT code, r²SCAN+U single point with band energies (9 atoms, 48 k-points, bands at 21 k-points, spin-polarised): 36 s on 4 vCPUs (Intel Xeon).", "Our DFT code, r²SCAN+U+SOC single point with band energies, 2 runs (9 atoms, 48 k-points): 20 s (with a search for the band edges over many further k-points) and 27 s (bands at 21 k-points) on 16 vCPUs.", "Together these used 3.0 vCPU-hours."]}}